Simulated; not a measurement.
{"formula": "Sr8P5I", "space_group": "I-4", "property": "Bader charges", "method": {"name": "r²SCAN+rVV10, with Bader's analysis of the density", "program": "our DFT code", "known_error": "In our tests on over 100 crystals, our DFT code's and VASP's mean charges of an element differed by 0.01 e in the median, and by about 0.3 e at most, in perchlorates, where our DFT code's match a calculation with all the electrons."}, "notes": ["A Bader charge is not an oxidation state: in a salt it's usually smaller, and in an alloy it also counts how the atoms share the space.", "Our own script averages the atoms' charges, and gives any maximum of the density on a bond between two like atoms of a non-metal or metalloid to those atoms.", "The values leave out spin–orbit coupling.", "The remaining notes are on the crystal's structure and ground state.", "The gap in r²SCAN+rVV10 is typically 20 to 30% too narrow, by our tests."], "structure": {"cell": {"a": 9.389, "c": 9.272}, "sites": [["Sr", "8g", 0.0661, 0.3064, 0.9303], ["Sr", "8g", 0.0782, 0.1623, 0.3111], ["P", "2a", 0, 0, 0], ["P", "8g", 0.1349, 0.2462, 0.6213], ["I", "2c", 0, 0.5, 0.25]], "relaxed_in": "r²SCAN+rVV10", "starting_structure": "a calculated one, made by putting other elements into a structure from the Materials Project or the Crystallography Open Database and relaxing it with the learned potential PET-OMat"}, "values": {"mean_charges_e": {"Sr": 1.39, "P": -2.05, "I": -0.89}, "mean_basin_volumes_Å3": {"Sr": 20.2, "P": 40.7, "I": 43.7}}, "ground_state": {"method": "r²SCAN+rVV10", "program": "our DFT code", "energy_above_hull_meV_per_atom": 0, "magnetic_order": "none"}, "run_times": {"this_property": ["Our DFT code, r²SCAN+rVV10 single point with Bader charges (14 atoms, 96 k-points): 52 s on 4 vCPUs (Intel Xeon)."]}}